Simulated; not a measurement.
{"formula": "NaYS2", "space_group": "R-3m", "property": "effective masses", "method": {"name": "r²SCAN without spin–orbit coupling or phonons, as the bare bands' conductivity masses, averaged over each edge's carriers at 300 K", "program": "The DFT code and BoltzTraP2 26.3.1", "known_error": "In our tests against HSE06 with spin–orbit coupling, r²SCAN's mean masses were 8% off for the electrons of 12 semiconductors and 13% off for the holes of nine, which were mostly too light."}, "notes": ["A carrier's mass is the harmonic mean over directions.", "The distance to the next band is the least at one k-point, among the states within 0.1 eV of the edge.", "Spin–orbit coupling splits a degenerate valence top, and can make the holes' density-of-states mass lighter.", "Coordinates of k are in the reciprocal axes of the conventional cell.", "The remaining notes are on the crystal's structure and ground state.", "The gap in r²SCAN is typically 20 to 30% too narrow, by our tests."], "caution": "The crystal's structure or ground state is in some doubt; see the notes after the results.", "values": {"electron_mass_mₑ": 0.58, "electron_masses_by_direction_mₑ": {"in the ab plane": 0.52, "along c": 0.74}, "electron_density_of_states_mass_mₑ": 1.4, "effective_density_of_conduction_states_at_300_K_per_cm3": 4.4e+19, "conduction_bottom_at": "zone-boundary point k = (0, 0.5, 1)", "distance_to_the_next_conduction_band_eV": 2.6, "hole_mass_mₑ": 1.1, "hole_masses_by_direction_mₑ": {"in the ab plane": 0.92, "along c": 2.1}, "hole_density_of_states_mass_mₑ": 2.3, "effective_density_of_valence_states_at_300_K_per_cm3": 8.5e+19, "valence_top_at": "Γ", "distance_to_the_next_valence_band_eV": 0.0}, "structure": {"cell": {"a": 3.976, "c": 19.862}, "sites": [["Na", "3a", 0, 0, 0], ["Y", "3b", 0, 0, 0.5], ["S", "6c", 0, 0, 0.2428]], "relaxed_in": "r²SCAN", "starting_structure": "a measured one from the Crystallography Open Database"}, "ground_state": {"method": "r²SCAN", "program": "dft", "energy_above_hull_meV_per_atom": 0, "magnetic_order": "none"}, "notes_on_the_results": {"notes": ["Two bands meet at the valence top.", "The remaining notes are on the crystal's structure and ground state.", "Learned potentials relaxed some other structures of this formula and put them higher, and DFT didn't calculate them, so one may still be lower."]}, "run_times": {"this_property": ["r²SCAN single point with band energies, 5 runs (4 atoms, 108 k-points): from 3 s (bands at 88 k-points) to 8 s (bands at 320 k-points) on 4 vCPUs (AMD EPYC), summing to 29 s.", "BoltzTraP2, band interpolation and Boltzmann transport (4 atoms, 4 bands, 590 irreducible k-points): 11 s on 4 vCPUs (AMD EPYC).", "Together these used 2.7 vCPU-minutes."]}}